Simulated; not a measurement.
{"material": "PtGe on AlN(10-10)", "family": "contacts to nitride semiconductors", "design": {"semiconductor": "AlN", "face": "(10-10)", "contact": "PtGe"}, "name": "PtGe on AlN(10-10)", "semiconductor": "AlN", "semiconductor_face": "(10-10)", "contact": "PtGe", "contact_structure": "MnP type", "contact_space_group": "Pnma", "spin": "none, so any magnetic order is left out", "terminating_element": null, "segregated_element": null, "method": "Periodic cells of alternating semiconductor and contact, each with two interfaces and its own orientation of the contact, which takes the strain. The learned potential PET-MAD chose each cell's endings and arrangement. Our DFT code then relaxed all but the semiconductor's middle in r²SCAN (PAW, 480 eV). A barrier joins r²SCAN's Fermi level to the bulk's HSE06 band edges through the electrostatic potential in that middle, with spin–orbit coupling in the valence edge. It and the interface energy are means of the cell's two interfaces. The interface energy is against the bulk semiconductor and the strained contact, whose strain energy is the learned potential's, at the chemical potentials given, which are in the middle of any range that is left free, and against the pure element for any added atoms. That with no reservoir has each cell at the potentials that favour it least, of those that the two crystals allow. A relaxation has settled once its forces are under 0.12 eV/Å and the next step promises under 0.03 eV, or once they are under 0.35 eV/Å and two steps have gained under 0.03 eV.", "check_against_measurements": {"summary": "This method failed its comparison with measurements on such contacts. Against published electron barriers of 13 contacts on GaN and AlN, it was 1.16 eV off (root mean square), though studies of n-type and p-type layers differ by more than that among themselves. Within one study, the difference between two contacts was 1.00 eV off, which is worse than the 0.42 eV of predicting none. AlGaN₂, BN, most compounds and interface energies are unchecked. That comparison came before the search was made to favour stoichiometric faces, and a rerun of most of its cases was still worse than predicting none. The calculated gaps of GaN and AlN are 3.15 and 5.61 eV, against a measured 3.43 (Liu et al., MRS Proceedings) and 6.02 (Physical Review B 82, 075208, 2010). So these values are this method's, and aren't known to be a real contact's.", "properties": {}}, "notes": ["with one cell, the barrier is that of the arrangement found, and another search could give a different one", "every interface is clean and at 0 K; the search lets the outer 3 to 4 Å of each crystal mix, which for a reactive metal can take up most or all of the contact, as that may be only 11 Å thick", "the search is short and can miss the lowest arrangement, and the barriers have no image lowering or band bending", "the k-mesh is shifted to leave out the zone's centre, so states at a band's very edge aren't sampled; a negative barrier means that the Fermi level lies in the band, and its size is rough", "VASP supplied the band edges' small steps from the k-mesh to the true extrema, and the spin–orbit shift", "in choosing the cells, any more or less N than a stoichiometric face has was priced at whichever end of the semiconductor's range of chemical potentials favours it least"], "electron_barrier_eV": 3.02, "hole_barrier_eV": 2.59, "hse06_band_gap_eV": 5.61, "interface_energy_J_per_m2": 1.89, "interface_energy_with_no_reservoir_J_per_m2": 2.02, "values_are": "means over the cells", "cells_without_a_result": 0, "barrier_standard_error_eV": 0.27, "barrier_standard_error_is": "from the 0.27 eV by which such a contact's cells usually scatter", "chemical_potentials_against_the_elements_eV": {"Al": -1.63, "N": -1.63, "Pt": -0.47, "Ge": -0.47}, "cells": [{"contact_face": "(001)", "contact_strains_percent": [2.9, -6.6], "area_angstrom2": 61.8, "formula": "Al72Ge22N72Pt24", "electron_barrier_eV": 3.02, "hole_barrier_eV": 2.59, "interface_energy_J_per_m2": 1.89, "rough_electron_barriers_at_the_semiconductors_upper_and_lower_faces_from_the_field_in_its_middle_eV": [2.95, 3.09], "k_mesh": [4, 4, 1], "largest_force_eV_per_angstrom": 0.04, "relaxation_settled": true, "thickest_mixed_layer_angstrom": 0.0, "contact_atoms": 46, "contact_atoms_over_3.6_angstrom_from_the_semiconductors": 27, "structure_from_the_learned_potential": {"lattice_angstrom": [[3.106, 4.974, 0.0], [-9.318, 4.974, 0.0], [-1.204, 1.786, 37.003]], "species": ["Ge", "Ge", "Ge", "Ge", "Ge", "Pt", "Pt", "Pt", "Pt", "Pt", "Pt", "Ge", "Ge", "Al", "Al", "N", "Al", "Al", "N", "N", "N", "Al", "N", "N", "N", "Al", "N", "Al", "Al", "N", "Al", "Al", "N", "Al", "Al", "N", "N", "N", "N", "N", "Al", "N", "Al", "Al", "Al", "Al", "N", "Al", "N", "Al", "N", "Al", "N", "Al", "N", "Al", "N", "Al", "N", "Al", "N", "Al", "N", "Al", "N", "Al", "N", "Al", "N", "Al", "N", "Al", "N", "Al", "N", "Al", "N", "Al", "N", "Al", "N", "Al", "N", "Al", "N", "Al", "N", "Al", "N", "Al", "N", "Al", "N", "Al", "N", "Al", "N", "Al", "N", "Al", "N", "Al", "N", "Al", "N", "Al", "N", "Al", "N", "Al", "N", "Al", "N", "Al", "N", "Al", "N", "Al", "N", "Al", "N", "Al", "N", "Al", "N", "Al", "Al", "Al", "Al", "N", "N", "N", "N", "N", "N", "N", "Al", "Al", "N", "Al", "Al", "Al", "Al", "Al", "N", "N", "N", "Al", "N", "N", "N", "N", "Al", "Al", "N", "Al", "Al", "Ge", "Ge", "Ge", "Pt", "Pt", "Pt", "Pt", "Pt", "Pt", "Ge", "Ge", "Ge", "Ge", "Ge", "Ge", "Pt", "Pt", "Pt", "Pt", "Pt", "Pt", "Ge", "Ge", "Ge", "Ge", "Ge", "Ge", "Pt", "Pt", "Pt", "Pt", "Pt", "Pt"], "cartesian_positions_angstrom": [[1.334, 5.23, -15.845], [-1.599, 6.98, -15.665], [-5.248, 8.176, -15.491], [-5.064, 4.804, -14.431], [-1.682, 3.092, -14.342], [-2.84, 5.5, -13.749], [-0.113, 4.947, -13.762], [-0.544, 0.892, -13.764], [-7.191, 5.305, -13.444], [-3.908, 2.699, -13.441], [-6.007, 8.038, -13.215], [0.793, 2.776, -13.001], [-3.486, 7.73, -12.91], [-3.101, 4.926, -11.282], [0.014, 5.018, -11.255], [-3.143, 3.063, -11.25], [-6.196, 9.96, -11.207], [-6.268, 5.03, -11.151], [0.094, 3.098, -11.2], [-3.147, 8.097, -11.088], [-6.213, 8.104, -11.036], [-1.554, 2.504, -10.421], [-4.659, 5.571, -10.371], [-1.561, 5.553, -10.364], [1.559, 5.599, -10.364], [-1.538, 7.447, -10.333], [-7.791, 5.605, -10.258], [-4.688, 7.455, -10.229], [-7.745, 7.482, -10.212], [-1.548, 3.078, -8.584], [-4.656, 4.968, -8.528], [-1.552, 4.973, -8.543], [-4.662, 3.076, -8.54], [1.555, 5.01, -8.524], [-7.777, 4.973, -8.471], [-4.66, 8.052, -8.465], [1.553, 3.113, -8.465], [-3.104, 5.562, -7.643], [-6.206, 5.571, -7.627], [-0.007, 5.578, -7.645], [-3.099, 2.502, -7.646], [-0.009, 0.613, -7.614], [-0.015, 2.512, -7.618], [-3.093, 7.461, -7.608], [-6.216, 7.472, -7.582], [-3.104, 4.983, -5.831], [-3.104, 3.084, -5.847], [-0.001, 4.993, -5.834], [-0.006, 3.094, -5.831], [-6.208, 4.982, -5.821], [-3.102, 8.058, -5.828], [-0.004, 0.017, -5.818], [-6.212, 8.066, -5.812], [-4.659, 2.501, -4.931], [-1.553, 5.576, -4.931], [-1.553, 2.501, -4.931], [1.553, 5.576, -4.931], [-4.659, 7.475, -4.931], [-4.659, 5.576, -4.931], [1.553, 2.501, -4.931], [-7.765, 5.576, -4.931], [-1.553, 4.988, -3.138], [-1.553, 3.089, -3.138], [1.553, 4.988, -3.138], [1.553, 3.089, -3.138], [-4.659, 4.988, -3.138], [-4.659, 3.089, -3.138], [-7.765, 4.988, -3.138], [-4.659, 8.062, -3.138], [-3.106, 2.501, -2.242], [0.0, 5.576, -2.242], [0.0, 2.501, -2.242], [0.0, 0.602, -2.242], [-3.106, 7.475, -2.242], [-3.106, 5.576, -2.242], [-6.212, 7.475, -2.242], [-6.212, 5.576, -2.242], [0.0, 4.988, -0.448], [0.0, 3.089, -0.448], [0.0, 0.014, -0.448], [-6.212, 8.062, -0.448], [-3.106, 4.988, -0.448], [-3.106, 3.089, -0.448], [-6.212, 4.988, -0.448], [-3.106, 8.062, -0.448], [-1.553, 2.501, 0.448], [1.553, 5.576, 0.448], [1.553, 2.501, 0.448], [-7.765, 5.576, 0.448], [-4.659, 2.501, 0.448], [-1.553, 5.576, 0.448], [-4.659, 7.475, 0.448], [-4.659, 5.576, 0.448], [1.553, 4.988, 2.242], [1.553, 3.089, 2.242], [-7.765, 4.988, 2.242], [-4.659, 8.062, 2.242], [-1.553, 4.988, 2.242], [-1.553, 3.089, 2.242], [-4.659, 4.988, 2.242], [-4.659, 3.089, 2.242], [0.0, 2.501, 3.138], [0.0, 0.602, 3.138], [-6.212, 7.475, 3.138], [-6.212, 5.576, 3.138], [-3.106, 2.501, 3.138], [0.0, 5.576, 3.138], [-3.106, 7.475, 3.138], [-3.106, 5.576, 3.138], [0.0, 0.014, 4.931], [-6.212, 8.062, 4.931], [-6.212, 4.988, 4.931], [-3.106, 8.062, 4.931], [0.0, 4.988, 4.931], [0.0, 3.089, 4.931], [-3.106, 4.988, 4.931], [-3.106, 3.089, 4.931], [1.555, 2.498, 5.825], [-7.766, 5.571, 5.838], [-4.658, 7.479, 5.834], [-4.66, 5.58, 5.833], [-1.551, 2.496, 5.819], [1.556, 5.574, 5.831], [-4.662, 2.506, 5.824], [-1.556, 5.581, 5.819], [-1.562, 4.982, 7.587], [1.567, 4.98, 7.611], [-4.665, 5.0, 7.616], [-7.764, 4.986, 7.628], [1.556, 3.084, 7.629], [-1.547, 3.083, 7.625], [-4.662, 3.099, 7.631], [-4.653, 8.06, 7.652], [-0.009, 5.573, 8.467], [-3.099, 5.585, 8.504], [-6.217, 5.578, 8.53], [-3.108, 2.492, 8.488], [0.01, 2.475, 8.507], [0.004, 0.588, 8.548], [-6.216, 7.479, 8.536], [-3.094, 7.485, 8.543], [-0.031, 4.94, 10.199], [-3.114, 4.972, 10.264], [-6.224, 5.016, 10.324], [0.011, 3.064, 10.33], [-3.104, 3.08, 10.306], [-6.236, 8.082, 10.35], [-6.184, 9.958, 10.364], [-3.06, 8.092, 10.391], [1.489, 5.571, 11.082], [-4.633, 5.688, 11.081], [-1.562, 5.536, 11.15], [-1.552, 2.478, 11.175], [-4.666, 7.601, 11.24], [-7.742, 5.558, 11.265], [-7.759, 7.431, 11.3], [-1.51, 7.465, 11.289], [1.028, 5.231, 12.888], [-4.728, 5.43, 12.939], [-1.384, 4.751, 12.942], [-3.87, 3.31, 13.613], [-7.203, 5.434, 13.611], [1.672, 3.119, 13.776], [-4.983, 7.679, 13.763], [-1.015, 2.287, 13.772], [-2.676, 6.099, 14.443], [3.05, 5.062, 14.706], [-6.05, 3.551, 14.864], [-2.887, 1.954, 15.374], [-6.659, 6.287, 15.9], [0.044, 3.29, 15.891], [-3.317, 4.535, 16.167], [2.489, 3.725, 16.757], [-0.922, 5.398, 16.805], [-4.332, 7.072, 16.723], [0.653, 1.412, 17.532], [-1.988, 2.894, 17.579], [-5.568, 4.41, 17.23], [1.312, 5.5, 18.088], [-2.15, 7.052, 18.133], [-4.782, 9.07, 18.275], [1.791, 2.839, 19.228], [-1.59, 4.437, 19.421], [-4.802, 5.964, 19.072], [-0.635, 2.083, 20.135], [-4.058, 3.612, 19.623], [-7.356, 5.64, 20.419], [0.666, 4.722, 20.342], [-2.777, 6.276, 20.57], [-5.283, 7.909, 20.525]]}, "structure_relaxed_in_r2scan": {"lattice_angstrom": [[3.106, 4.974, 0.0], [-9.318, 4.974, 0.0], [-1.294, 1.662, 37.026]], "species": ["Ge", "Ge", "Ge", "Ge", "Ge", "Pt", "Pt", "Pt", "Pt", "Pt", "Pt", "Ge", "Ge", "Al", "Al", "N", "Al", "Al", "N", "N", "N", "Al", "N", "N", "N", "Al", "N", "Al", "Al", "N", "Al", "Al", "N", "Al", "Al", "N", "N", "N", "N", "N", "Al", "N", "Al", "Al", "Al", "Al", "N", "Al", "N", "Al", "N", "Al", "N", "Al", "N", "Al", "N", "Al", "N", "Al", "N", "Al", "N", "Al", "N", "Al", "N", "Al", "N", "Al", "N", "Al", "N", "Al", "N", "Al", "N", "Al", "N", "Al", "N", "Al", "N", "Al", "N", "Al", "N", "Al", "N", "Al", "N", "Al", "N", "Al", "N", "Al", "N", "Al", "N", "Al", "N", "Al", "N", "Al", "N", "Al", "N", "Al", "N", "Al", "N", "Al", "N", "Al", "N", "Al", "N", "Al", "N", "Al", "N", "Al", "N", "Al", "N", "Al", "Al", "Al", "Al", "N", "N", "N", "N", "N", "N", "N", "Al", "Al", "N", "Al", "Al", "Al", "Al", "Al", "N", "N", "N", "Al", "N", "N", "N", "N", "Al", "Al", "N", "Al", "Al", "Ge", "Ge", "Ge", "Pt", "Pt", "Pt", "Pt", "Pt", "Pt", "Ge", "Ge", "Ge", "Ge", "Ge", "Ge", "Pt", "Pt", "Pt", "Pt", "Pt", "Pt", "Ge", "Ge", "Ge", "Ge", "Ge", "Ge", "Pt", "Pt", "Pt", "Pt", "Pt", "Pt"], "cartesian_positions_angstrom": [[1.405, 5.376, -15.888], [-1.573, 7.084, -15.66], [-5.198, 8.304, -15.501], [-4.966, 4.911, -14.468], [-1.658, 3.153, -14.388], [-2.723, 5.536, -13.725], [0.01, 5.006, -13.744], [-0.455, 0.886, -13.704], [-7.109, 5.279, -13.47], [-3.857, 2.746, -13.434], [-6.035, 8.046, -13.246], [0.79, 2.808, -12.982], [-3.471, 7.752, -12.92], [-3.086, 4.934, -11.288], [0.011, 5.024, -11.247], [-3.14, 3.079, -11.211], [-6.2, 9.988, -11.213], [-6.258, 5.039, -11.169], [0.094, 3.112, -11.173], [-3.145, 8.11, -11.087], [-6.209, 8.137, -11.04], [-1.556, 2.512, -10.407], [-4.651, 5.585, -10.372], [-1.557, 5.561, -10.346], [1.555, 5.607, -10.343], [-1.54, 7.454, -10.332], [-7.781, 5.621, -10.262], [-4.687, 7.471, -10.247], [-7.734, 7.498, -10.218], [-1.546, 3.084, -8.565], [-4.655, 4.976, -8.545], [-1.552, 4.978, -8.544], [-4.664, 3.083, -8.53], [1.555, 5.014, -8.527], [-7.774, 4.982, -8.489], [-4.659, 8.059, -8.469], [1.556, 3.118, -8.458], [-3.105, 5.566, -7.641], [-6.203, 5.574, -7.627], [-0.006, 5.581, -7.636], [-3.101, 2.506, -7.647], [-0.005, 0.615, -7.613], [-0.012, 2.514, -7.62], [-3.095, 7.466, -7.614], [-6.213, 7.476, -7.589], [-3.106, 4.985, -5.836], [-3.104, 3.086, -5.841], [-0.001, 4.993, -5.835], [-0.005, 3.094, -5.825], [-6.209, 4.984, -5.828], [-3.103, 8.059, -5.825], [-0.004, 0.018, -5.823], [-6.211, 8.066, -5.81], [-4.659, 2.501, -4.931], [-1.553, 5.576, -4.931], [-1.553, 2.501, -4.931], [1.553, 5.576, -4.931], [-4.659, 7.475, -4.931], [-4.659, 5.576, -4.931], [1.553, 2.501, -4.931], [-7.765, 5.576, -4.931], [-1.553, 4.988, -3.138], [-1.553, 3.089, -3.138], [1.553, 4.988, -3.138], [1.553, 3.089, -3.138], [-4.659, 4.988, -3.138], [-4.659, 3.089, -3.138], [-7.765, 4.988, -3.138], [-4.659, 8.062, -3.138], [-3.106, 2.501, -2.242], [0.0, 5.576, -2.242], [0.0, 2.501, -2.242], [0.0, 0.602, -2.242], [-3.106, 7.475, -2.242], [-3.106, 5.576, -2.242], [-6.212, 7.475, -2.242], [-6.212, 5.576, -2.242], [0.0, 4.988, -0.448], [0.0, 3.089, -0.448], [0.0, 0.014, -0.448], [-6.212, 8.062, -0.448], [-3.106, 4.988, -0.448], [-3.106, 3.089, -0.448], [-6.212, 4.988, -0.448], [-3.106, 8.062, -0.448], [-1.553, 2.501, 0.448], [1.553, 5.576, 0.448], [1.553, 2.501, 0.448], [-7.765, 5.576, 0.448], [-4.659, 2.501, 0.448], [-1.553, 5.576, 0.448], [-4.659, 7.475, 0.448], [-4.659, 5.576, 0.448], [1.553, 4.988, 2.242], [1.553, 3.089, 2.242], [-7.765, 4.988, 2.242], [-4.659, 8.062, 2.242], [-1.553, 4.988, 2.242], [-1.553, 3.089, 2.242], [-4.659, 4.988, 2.242], [-4.659, 3.089, 2.242], [0.0, 2.501, 3.138], [0.0, 0.602, 3.138], [-6.212, 7.475, 3.138], [-6.212, 5.576, 3.138], [-3.106, 2.501, 3.138], [0.0, 5.576, 3.138], [-3.106, 7.475, 3.138], [-3.106, 5.576, 3.138], [0.0, 0.014, 4.931], [-6.212, 8.062, 4.931], [-6.212, 4.988, 4.931], [-3.106, 8.062, 4.931], [0.0, 4.988, 4.931], [0.0, 3.089, 4.931], [-3.106, 4.988, 4.931], [-3.106, 3.089, 4.931], [1.554, 2.498, 5.83], [-7.766, 5.572, 5.83], [-4.656, 7.478, 5.841], [-4.659, 5.579, 5.827], [-1.552, 2.498, 5.826], [1.556, 5.575, 5.823], [-4.662, 2.506, 5.833], [-1.555, 5.58, 5.814], [-1.562, 4.985, 7.593], [1.562, 4.982, 7.613], [-4.661, 5.0, 7.621], [-7.763, 4.987, 7.628], [1.557, 3.086, 7.624], [-1.549, 3.086, 7.622], [-4.661, 3.099, 7.632], [-4.65, 8.061, 7.65], [-0.012, 5.578, 8.464], [-3.096, 5.587, 8.503], [-6.213, 5.578, 8.514], [-3.108, 2.5, 8.51], [0.008, 2.48, 8.515], [0.001, 0.592, 8.525], [-6.214, 7.478, 8.541], [-3.092, 7.488, 8.562], [-0.032, 4.952, 10.21], [-3.106, 4.982, 10.278], [-6.226, 5.02, 10.32], [0.012, 3.076, 10.314], [-3.099, 3.093, 10.309], [-6.234, 8.085, 10.335], [-6.192, 9.96, 10.347], [-3.059, 8.098, 10.394], [1.496, 5.581, 11.058], [-4.636, 5.7, 11.063], [-1.557, 5.55, 11.157], [-1.541, 2.489, 11.191], [-4.671, 7.606, 11.245], [-7.753, 5.573, 11.201], [-7.762, 7.43, 11.278], [-1.505, 7.483, 11.315], [1.082, 5.264, 12.896], [-4.737, 5.408, 12.917], [-1.319, 4.783, 12.97], [-3.953, 3.319, 13.685], [-7.214, 5.396, 13.561], [1.635, 3.08, 13.702], [-5.033, 7.661, 13.756], [-1.079, 2.369, 13.767], [-2.663, 6.122, 14.445], [3.021, 5.073, 14.685], [-6.131, 3.576, 14.907], [-2.965, 1.857, 15.364], [-6.61, 6.392, 15.775], [-0.064, 3.2, 15.951], [-3.375, 4.543, 16.123], [2.409, 3.776, 16.769], [-0.906, 5.35, 16.931], [-4.248, 7.095, 16.757], [0.808, 1.339, 17.49], [-2.223, 2.902, 17.608], [-5.647, 4.555, 17.246], [1.373, 5.552, 18.133], [-2.09, 7.125, 18.15], [-4.886, 8.978, 18.306], [1.751, 2.816, 19.238], [-1.618, 4.431, 19.402], [-4.72, 6.032, 19.085], [-0.697, 2.027, 20.063], [-4.121, 3.695, 19.682], [-7.4, 5.61, 20.437], [0.604, 4.691, 20.365], [-2.696, 6.281, 20.653], [-5.308, 7.893, 20.58]]}}], "notes_on_the_results": {"notes": ["the search could add or remove atoms at the chemical potentials given, as if from a reservoir, and the interface energy includes what that gained; had the two crystals been their only source, with pure elements left over, the same cells would give 2.02 J/m², or less if those elements reacted in turn"]}, "run_times": ["structure search with the learned potential PET-MAD (190 atoms): 954 s on 16 vCPUs (AMD EPYC).", "r²SCAN relaxation in our DFT code (190 atoms): 524 s on 16 vCPUs (Intel Xeon).", "r²SCAN single point in our DFT code (190 atoms): 507 s on 16 vCPUs (AMD EPYC)."]}